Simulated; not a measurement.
{"formula": "C20H14O2", "space_group": "P-1", "property": "point defect", "of": {"defect": "S on O's site"}, "method": {"name": "HSE06 supercell at one k-point, with the atoms held where r²SCAN+rVV10 left them after a search in PBEsol, and corrected for its size", "program": "VASP 6.6.1, with our DFT code for the band gap and the permittivities, and pydefect 0.10.1 for the correction"}, "notes": ["Charges from +2 to −2 were calculated, in a supercell of 108 atoms whose images lie 9.9 Å apart. There, at one mean-value k-point, away from Γ, VASP relaxed 17 defect structures with PBEsol, and then, with r²SCAN+rVV10, the best at each charge that the defect held. A relaxation stops, often at its first step in the second functional, once it is predicted to gain under 4 meV more in the first or 8 meV in the second, and that gain is counted. One that runs out of steps may have up to 50 meV left. The size correction (after Kumagai and Oba) uses a static permittivity of 2.8 to 4.4 by axis.", "An electron that might trap itself beside it wasn't sought. Only the nearest neighbours are listed, so longer bonds may be left out.", "The remaining notes are on the crystal's structure and ground state.", "In a crystal of molecules, the gap in r²SCAN+rVV10 was typically 35 to 45% narrower than by G₀W₀ in our tests."], "caution": "Some of these results are doubtful; see the notes after them.", "structure": {"cell": {"a": 6.359, "b": 7.184, "c": 8.686, "alpha": 68.93, "beta": 82.37, "gamma": 63.92}, "sites": [["C", "2i", 0.0099, 0.1834, 0.1372], ["C", "2i", 0.0321, 0.2068, 0.2852], ["C", "2i", 0.1636, 0.213, 0.0104], ["C", "2i", 0.2087, 0.262, 0.3074], ["C", "2i", 0.2454, 0.2656, 0.4713], ["C", "2i", 0.3407, 0.2658, 0.0328], ["C", "2i", 0.3538, 0.589, 0.3617], ["C", "2i", 0.363, 0.2909, 0.1799], ["C", "2i", 0.3753, 0.3898, 0.4825], ["C", "2i", 0.4787, 0.6972, 0.3788], ["H", "2i", 0.0836, 0.8211, 0.6144], ["H", "2i", 0.1258, 0.862, 0.878], ["H", "2i", 0.1479, 0.1945, 0.8943], ["H", "2i", 0.2342, 0.6616, 0.2568], ["H", "2i", 0.4621, 0.2867, 0.9354], ["H", "2i", 0.463, 0.8519, 0.2863], ["H", "2i", 0.5051, 0.326, 0.1981], ["O", "2i", 0.1784, 0.1618, 0.5972]], "relaxed_in": "r²SCAN+rVV10", "starting_structure": "a measured one from the Crystallography Open Database"}, "values": {"host_band_gap_eV": 3.58, "stable_charges": [1, 0], "transition_levels": [{"charges": "+1/0", "above_valence_band_eV": 0.29, "below_conduction_band_eV": 3.29}]}, "ground_state": {"method": "r²SCAN+rVV10", "program": "our DFT code", "energy_above_hull_meV_per_atom": 198, "magnetic_order": "none"}, "notes_on_the_results": {"notes": ["VASP then ran HSE06 on three of the defect's structures and on the perfect cell, with the atoms held. Those are the states that were stable in r²SCAN or might become so, and the hybrid hasn't tested any other charge. The valence-band top is the perfect cell's highest level, moved by r²SCAN's step from its k-point to the true top, and the gap of 3.6 eV is HSE06's by our DFT code.", "As the Fermi level rises through the gap, the defect's charge goes from +1 to 0. (+1/0) lies 0.29 eV above the valence-band top and 3.29 eV below the conduction-band bottom. No negative state was found to be stable in the gap (though the crossing (0/−1) lies only 0.12 eV inside the conduction band).", "Counting from the valence-band top, the study from r²SCAN+rVV10's energies, in the same gap, has (+1/0) at 0.40 eV.", "At a charge of 0, it has 1 C at 1.64 Å, where O had 1 C at 1.23 Å, and lies 0.3 Å off the site. At a charge of +1, with one unpaired electron and 74% of the atoms' spin on one S, it has 1 C at 1.65 Å, where O had 1 C at 1.23 Å, and lies 0.3 Å off the site.", "HSE06 often makes so wide a gap too narrow, by a few tenths of an eV or, in the widest, by over 2 eV, so levels may lie further from one edge or both than is given, and one just inside the true gap may be missed.", "The remaining notes are on the crystal's structure and ground state.", "Its volume ends 9% smaller than in the measured structure from which it began. The calculation leaves out thermal and zero-point expansion."], "on_the_method": {"known_error": "This sort of defect wasn't checked systematically, but donors' levels deeper than 0.1 eV were 0.3 eV from measured ones on average, and anion vacancies' 0.5 eV."}}, "run_times": {"this_property": ["Our DFT code, r²SCAN single point, 2 runs (36 atoms): 6 s (32 k-points) and 9 s (120 k-points) on 16 vCPUs (AMD EPYC).", "Our DFT code, r²SCAN single point with band energies, 4 runs (36 atoms): from 8 s (32 k-points, bands at 38 k-points) to 12 s (32 k-points, bands at 118 k-points) on 16 vCPUs (AMD EPYC), summing to 37 s.", "Our DFT code, HSE06 single point with band energies (36 atoms, 32 k-points, bands at 1 k-point): 3.3 min on 16 vCPUs (AMD EPYC).", "Our DFT code, r²SCAN DFPT Γ-point phonons, permittivity and Born charges with their ground state (36 atoms, 60 k-points, further k-points of its own for the field's response): 89 s on 16 vCPUs (AMD EPYC).", "pydefect, finite-size charge corrections, 20 runs: 2 to 3 s each on 4 vCPUs, summing to 42 s.", "Its runs, timed or not, include those on the perfect crystal, and the semilocal search for the defect's structures."]}}